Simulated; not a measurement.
{"series": "Ions by the loss of X from Zr(OH)X, in the gas", "what_changes": "the ligand X", "about": "These values are gathered from the members' own records, and the series may have further members that aren't given here. A pair of members is compared in the methods that have both. The methods disagree on it if two put it in opposite orders, each by more than any stated margin, and it's otherwise too close to tell if one is within that margin. Signs are counted likewise. A percentage is null where the mean size is within the margin. Agreement between methods doesn't show that they're right.", "quantities": [{"quantity": "the threshold at 0 K of dissociative attachment, with the electron on what is lost, in eV", "methods_and_checks": ["A threshold is the least energy that an electron has to bring for the parts at rest, with no barrier or resonance calculated, and a negative one means that the step gives out energy. Single points in PySCF, in a triple-zeta basis with diffuse functions (quadruple zeta for CCSD(T)), on ωB97X-D3(BJ) structures, with a shared spin–orbit shift and, unless the value is vertical, zero-point energy. A member may never have been made. Each ion has the lowest form that any start reached. Other isomers weren't searched for, and may lie lower. Thresholds of attachment aren't checked against measurements."], "members": [{"member": "e⁻ + ZrCp(OH) → Zr(OH) + Cp⁻ (X = Cp)", "note": "In the reference determinant of B2GP-PLYP-D3(BJ), Zr(OH) is a mixture of spins (⟨S²⟩ is 0.98, against 0.75 for a pure doublet), which makes B2GP-PLYP-D3(BJ) less sure.", "ωB97M-V": 2.69, "PBE0-D3(BJ)": 3.01, "r²SCAN-D4": 2.94, "B2GP-PLYP-D3(BJ)": 2.91, "CCSD(T)": 2.72}, {"member": "e⁻ + ZrF(OH) → Zr(OH) + F⁻ (X = F)", "note": "The singlet of ZrF(OH) lies too close to its triplet to be sure of its spin. In the reference determinant of B2GP-PLYP-D3(BJ), Zr(OH) is a mixture of spins (⟨S²⟩ is 0.98, against 0.75 for a pure doublet), which makes B2GP-PLYP-D3(BJ) less sure.", "ωB97M-V": 3.24, "PBE0-D3(BJ)": 3.52, "r²SCAN-D4": 3.58, "B2GP-PLYP-D3(BJ)": 3.33, "CCSD(T)": 3.19}, {"member": "e⁻ + ZrCl(OH) → Zr(OH) + Cl⁻ (X = Cl)", "note": "The singlet of ZrCl(OH) lies too close to its triplet to be sure of its spin. In the reference determinant of B2GP-PLYP-D3(BJ), Zr(OH) is a mixture of spins (⟨S²⟩ is 0.98, against 0.75 for a pure doublet), which makes B2GP-PLYP-D3(BJ) less sure.", "ωB97M-V": 1.53, "PBE0-D3(BJ)": 1.85, "r²SCAN-D4": 1.85, "B2GP-PLYP-D3(BJ)": 1.73, "CCSD(T)": 1.51}, {"member": "e⁻ + Zr(NMe2)(OH) → Zr(OH) + NMe2⁻ (X = NMe2, dimethylamido)", "note": "The methods disagree on the spin of Zr(NMe2)(OH): the triplet is lower in PBE0-D3(BJ) and r²SCAN-D4, by up to 0.05 eV. The relaxed Zr(NMe2)(OH) is taken as the singlet in every method. In ωB97M-V, Zr(NMe2)(OH) is a mixture of spins (⟨S²⟩ is 0.56, against 0.00 for a pure singlet), and no energy is corrected for that. Its own record has more doubts.", "ωB97M-V": 3.2, "PBE0-D3(BJ)": 3.41, "r²SCAN-D4": 3.33, "B2GP-PLYP-D3(BJ)": 3.36, "CCSD(T)": 3.22}, {"member": "e⁻ + Zr(OH)2 → Zr(OH) + OH⁻ (X = OH, hydroxo)", "note": "The methods disagree on the spin of Zr(OH)2: the singlet is lower in ωB97M-V, by up to 0.05 eV. The relaxed Zr(OH)2 is taken as the triplet in every method. In the reference determinant of B2GP-PLYP-D3(BJ), Zr(OH) is a mixture of spins (⟨S²⟩ is 0.98, against 0.75 for a pure doublet), which makes B2GP-PLYP-D3(BJ) less sure.", "ωB97M-V": 3.62, "PBE0-D3(BJ)": 3.92, "r²SCAN-D4": 3.92, "B2GP-PLYP-D3(BJ)": 3.74, "CCSD(T)": 3.54}], "agreement": {"margin": 0.05, "all methods": {"on_each_member's_sign": {"agree": 5, "disagree": 0}, "on_each_pair's_order": {"agree": 9, "disagree": 0, "too_close_to_tell": 1}}, "PBE0-D3(BJ) against ωB97M-V": {"on_each_member's_sign": {"agree": 5, "disagree": 0}, "on_each_pair's_order": {"agree": 9, "disagree": 0, "too_close_to_tell": 1}, "mean_difference": 0.286, "mean_absolute_difference_as_percent_of_the_mean_size": 10.0, "mean_absolute_difference_in_changes_between_members_as_percent_of_their_mean_size": 5.5}, "r²SCAN-D4 against ωB97M-V": {"on_each_member's_sign": {"agree": 5, "disagree": 0}, "on_each_pair's_order": {"agree": 9, "disagree": 0, "too_close_to_tell": 1}, "mean_difference": 0.268, "mean_absolute_difference_as_percent_of_the_mean_size": 9.4, "mean_absolute_difference_in_changes_between_members_as_percent_of_their_mean_size": 10.4}, "B2GP-PLYP-D3(BJ) against ωB97M-V": {"on_each_member's_sign": {"agree": 5, "disagree": 0}, "on_each_pair's_order": {"agree": 9, "disagree": 0, "too_close_to_tell": 1}, "mean_difference": 0.158, "mean_absolute_difference_as_percent_of_the_mean_size": 5.5, "mean_absolute_difference_in_changes_between_members_as_percent_of_their_mean_size": 7.2}, "CCSD(T) against ωB97M-V": {"on_each_member's_sign": {"agree": 5, "disagree": 0}, "on_each_pair's_order": {"agree": 9, "disagree": 0, "too_close_to_tell": 1}, "mean_difference": -0.02, "mean_absolute_difference_as_percent_of_the_mean_size": 1.4, "mean_absolute_difference_in_changes_between_members_as_percent_of_their_mean_size": 6.1}}}, {"quantity": "the threshold at 0 K of dissociative ionisation, in eV", "methods_and_checks": ["A threshold is the least energy that an electron has to bring for the parts at rest, with no barrier or resonance calculated, and a negative one means that the step gives out energy. Single points in PySCF, in a triple-zeta basis with diffuse functions (quadruple zeta for CCSD(T)), on ωB97X-D3(BJ) structures, with a shared spin–orbit shift and, unless the value is vertical, zero-point energy. A member may never have been made. Each ion has the lowest form that any start reached. Other isomers weren't searched for, and may lie lower. The check that follows covers only the members that are marked as within it. On 16 measured thresholds of dissociative ionisation (of halomethanes, three hydrides and three carbonyls), ωB97M-V is off by a mean of 0.25 eV (2.1%), which passes the limit of 3% that was set beforehand, as do its trends."], "members": [{"member": "e⁻ + ZrCp(OH) → Zr(OH)⁺ + Cp + 2 e⁻ (X = Cp)", "ωB97M-V": 10.69, "PBE0-D3(BJ)": 10.73, "r²SCAN-D4": 10.63, "B2GP-PLYP-D3(BJ)": 10.88, "CCSD(T)": 10.89}, {"member": "e⁻ + ZrF(OH) → Zr(OH)⁺ + F + 2 e⁻ (X = F)", "note": "The singlet of ZrF(OH) lies too close to its triplet to be sure of its spin.", "ωB97M-V": 12.78, "PBE0-D3(BJ)": 12.73, "r²SCAN-D4": 12.87, "B2GP-PLYP-D3(BJ)": 12.81, "CCSD(T)": 12.88}, {"member": "e⁻ + ZrCl(OH) → Zr(OH)⁺ + Cl + 2 e⁻ (X = Cl)", "note": "The singlet of ZrCl(OH) lies too close to its triplet to be sure of its spin.", "ωB97M-V": 11.33, "PBE0-D3(BJ)": 11.35, "r²SCAN-D4": 11.42, "B2GP-PLYP-D3(BJ)": 11.37, "CCSD(T)": 11.38}, {"member": "e⁻ + Zr(NMe2)(OH) → Zr(OH)⁺ + NMe2 + 2 e⁻ (X = NMe2, dimethylamido)", "note": "The methods disagree on the spin of Zr(NMe2)(OH): the triplet is lower in PBE0-D3(BJ) and r²SCAN-D4, by up to 0.05 eV. The relaxed Zr(NMe2)(OH) is taken as the singlet in every method. In ωB97M-V, Zr(NMe2)(OH) is a mixture of spins (⟨S²⟩ is 0.56, against 0.00 for a pure singlet), and no energy is corrected for that.", "ωB97M-V": 9.88, "PBE0-D3(BJ)": 9.79, "r²SCAN-D4": 9.73, "B2GP-PLYP-D3(BJ)": 9.95, "CCSD(T)": 10.09}, {"member": "e⁻ + Zr(OH)2 → Zr(OH)⁺ + OH + 2 e⁻ (X = OH, hydroxo)", "note": "The methods disagree on the spin of Zr(OH)2: the singlet is lower in ωB97M-V, by up to 0.05 eV. The relaxed Zr(OH)2 is taken as the triplet in every method.", "ωB97M-V": 11.53, "PBE0-D3(BJ)": 11.49, "r²SCAN-D4": 11.53, "B2GP-PLYP-D3(BJ)": 11.6, "CCSD(T)": 11.67}], "agreement": {"margin": 0.05, "all methods": {"on_each_member's_sign": {"agree": 5, "disagree": 0}, "on_each_pair's_order": {"agree": 10, "disagree": 0}}, "PBE0-D3(BJ) against ωB97M-V": {"on_each_member's_sign": {"agree": 5, "disagree": 0}, "on_each_pair's_order": {"agree": 10, "disagree": 0}, "mean_difference": -0.024, "mean_absolute_difference_as_percent_of_the_mean_size": 0.4, "mean_absolute_difference_in_changes_between_members_as_percent_of_their_mean_size": 5.0}, "r²SCAN-D4 against ωB97M-V": {"on_each_member's_sign": {"agree": 5, "disagree": 0}, "on_each_pair's_order": {"agree": 10, "disagree": 0}, "mean_difference": -0.006, "mean_absolute_difference_as_percent_of_the_mean_size": 0.7, "mean_absolute_difference_in_changes_between_members_as_percent_of_their_mean_size": 9.5}, "B2GP-PLYP-D3(BJ) against ωB97M-V": {"on_each_member's_sign": {"agree": 5, "disagree": 0}, "on_each_pair's_order": {"agree": 10, "disagree": 0}, "mean_difference": 0.08, "mean_absolute_difference_as_percent_of_the_mean_size": 0.7, "mean_absolute_difference_in_changes_between_members_as_percent_of_their_mean_size": 5.3}, "CCSD(T) against ωB97M-V": {"on_each_member's_sign": {"agree": 5, "disagree": 0}, "on_each_pair's_order": {"agree": 10, "disagree": 0}, "mean_difference": 0.14, "mean_absolute_difference_as_percent_of_the_mean_size": 1.2, "mean_absolute_difference_in_changes_between_members_as_percent_of_their_mean_size": 6.3}}}, {"quantity": "the threshold at 0 K of dissociative attachment, with the electron on what remains, in eV", "methods_and_checks": ["A threshold is the least energy that an electron has to bring for the parts at rest, with no barrier or resonance calculated, and a negative one means that the step gives out energy. Single points in PySCF, in a triple-zeta basis with diffuse functions (quadruple zeta for CCSD(T)), on ωB97X-D3(BJ) structures, with a shared spin–orbit shift and, unless the value is vertical, zero-point energy. A member may never have been made. Each ion has the lowest form that any start reached. Other isomers weren't searched for, and may lie lower. Thresholds of attachment aren't checked against measurements."], "members": [{"member": "e⁻ + ZrCp(OH) → Zr(OH)⁻ + Cp (X = Cp)", "note": "In the reference determinant of B2GP-PLYP-D3(BJ), Zr(OH)⁻ is a mixture of spins (⟨S²⟩ is 2.21, against 2.00 for a pure triplet), which makes B2GP-PLYP-D3(BJ) less sure.", "ωB97M-V": 4.04, "PBE0-D3(BJ)": 4.1, "r²SCAN-D4": 4.02, "B2GP-PLYP-D3(BJ)": 4.38, "CCSD(T)": 4.1}, {"member": "e⁻ + ZrF(OH) → Zr(OH)⁻ + F (X = F)", "note": "The singlet of ZrF(OH) lies too close to its triplet to be sure of its spin. In the reference determinant of B2GP-PLYP-D3(BJ), Zr(OH)⁻ is a mixture of spins (⟨S²⟩ is 2.21, against 2.00 for a pure triplet), which makes B2GP-PLYP-D3(BJ) less sure.", "ωB97M-V": 6.14, "PBE0-D3(BJ)": 6.11, "r²SCAN-D4": 6.26, "B2GP-PLYP-D3(BJ)": 6.31, "CCSD(T)": 6.09}, {"member": "e⁻ + ZrCl(OH) → Zr(OH)⁻ + Cl (X = Cl)", "note": "The singlet of ZrCl(OH) lies too close to its triplet to be sure of its spin. In the reference determinant of B2GP-PLYP-D3(BJ), Zr(OH)⁻ is a mixture of spins (⟨S²⟩ is 2.21, against 2.00 for a pure triplet), which makes B2GP-PLYP-D3(BJ) less sure.", "ωB97M-V": 4.69, "PBE0-D3(BJ)": 4.73, "r²SCAN-D4": 4.81, "B2GP-PLYP-D3(BJ)": 4.87, "CCSD(T)": 4.6}, {"member": "e⁻ + Zr(NMe2)(OH) → Zr(OH)⁻ + NMe2 (X = NMe2, dimethylamido)", "note": "The methods disagree on the spin of Zr(NMe2)(OH): the triplet is lower in PBE0-D3(BJ) and r²SCAN-D4, by up to 0.05 eV. The relaxed Zr(NMe2)(OH) is taken as the singlet in every method. In ωB97M-V, Zr(NMe2)(OH) is a mixture of spins (⟨S²⟩ is 0.56, against 0.00 for a pure singlet), and no energy is corrected for that. Its own record has more doubts.", "ωB97M-V": 3.24, "PBE0-D3(BJ)": 3.17, "r²SCAN-D4": 3.12, "B2GP-PLYP-D3(BJ)": 3.45, "CCSD(T)": 3.3}, {"member": "e⁻ + Zr(OH)2 → Zr(OH)⁻ + OH (X = OH, hydroxo)", "note": "The methods disagree on the spin of Zr(OH)2: the singlet is lower in ωB97M-V, by up to 0.05 eV. The relaxed Zr(OH)2 is taken as the triplet in every method. In the reference determinant of B2GP-PLYP-D3(BJ), Zr(OH)⁻ is a mixture of spins (⟨S²⟩ is 2.21, against 2.00 for a pure triplet), which makes B2GP-PLYP-D3(BJ) less sure.", "ωB97M-V": 4.88, "PBE0-D3(BJ)": 4.86, "r²SCAN-D4": 4.92, "B2GP-PLYP-D3(BJ)": 5.1, "CCSD(T)": 4.89}], "agreement": {"margin": 0.05, "all methods": {"on_each_member's_sign": {"agree": 5, "disagree": 0}, "on_each_pair's_order": {"agree": 10, "disagree": 0}}, "PBE0-D3(BJ) against ωB97M-V": {"on_each_member's_sign": {"agree": 5, "disagree": 0}, "on_each_pair's_order": {"agree": 10, "disagree": 0}, "mean_difference": -0.004, "mean_absolute_difference_as_percent_of_the_mean_size": 1.0, "mean_absolute_difference_in_changes_between_members_as_percent_of_their_mean_size": 5.0}, "r²SCAN-D4 against ωB97M-V": {"on_each_member's_sign": {"agree": 5, "disagree": 0}, "on_each_pair's_order": {"agree": 10, "disagree": 0}, "mean_difference": 0.028, "mean_absolute_difference_as_percent_of_the_mean_size": 1.8, "mean_absolute_difference_in_changes_between_members_as_percent_of_their_mean_size": 9.3}, "B2GP-PLYP-D3(BJ) against ωB97M-V": {"on_each_member's_sign": {"agree": 5, "disagree": 0}, "on_each_pair's_order": {"agree": 10, "disagree": 0}, "mean_difference": 0.224, "mean_absolute_difference_as_percent_of_the_mean_size": 4.9, "mean_absolute_difference_in_changes_between_members_as_percent_of_their_mean_size": 5.7}, "CCSD(T) against ωB97M-V": {"on_each_member's_sign": {"agree": 5, "disagree": 0}, "on_each_pair's_order": {"agree": 10, "disagree": 0}, "mean_difference": -0.002, "mean_absolute_difference_as_percent_of_the_mean_size": 1.2, "mean_absolute_difference_in_changes_between_members_as_percent_of_their_mean_size": 6.2}}}]}